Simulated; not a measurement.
{"material": "amorphous Si₅₈B₄₂ oxynitride with 47% N", "nominal_atomic_percent": {"B": 17.15, "N": 27.81, "O": 31.36, "Si": 23.68}, "how_its_cells_were_made": "The learned potential PET-MAD-S 1.6 cooled 6 melts of about 100 atoms (starting temperature 4000 to 4300 K) at 110 to 120 K/ps, with its pressure corrected to DFT's, to 45% of their starting temperature, and then to 300 K in a few ps. VASP, in r²SCAN+rVV10 without spin, then relaxed each glass's atoms and volume at 0 K. Springs kept the hot anions from pairing. So fast a quench leaves more disorder than a real glass has, and the composition may really crystallise or unmix.", "caution": "Some of these results are doubtful; see the notes after them.", "cell": "Number 1 of 6. One cell's values scatter about the glass's.", "atoms_in_the_cell": {"B": 17, "N": 27, "O": 31, "Si": 23}, "structure": {"method": "A learned potential's quench, last relaxed in r²SCAN+rVV10 by our DFT code.", "cubic_cell_side_angstrom": 10.696, "positions_angstrom": {"B": [[3.27, 8.96, 5.82], [0.55, 9.96, 1.67], [9.17, 2.07, 4.81], [6.32, 8.22, 3.64], [2.14, 1.95, 5.98], [10.11, 1.45, 8.78], [7.68, 1.49, 10.06], [4.96, 1.83, 6.08], [9.93, 6.47, 2.66], [2.5, 3.64, 0.43], [1.9, 1.3, 1.48], [5.35, 0.21, 9.95], [1.33, 4.52, 6.89], [3.66, 5.39, 4.44], [3.0, 10.52, 9.46], [9.86, 8.01, 0.95], [1.67, 1.77, 9.75]], "N": [[6.08, 6.77, 7.08], [7.55, 3.62, 2.54], [7.12, 8.01, 4.74], [1.45, 0.81, 5.26], [0.65, 0.62, 1.14], [1.34, 3.15, 6.25], [9.34, 0.81, 4.87], [2.31, 2.21, 0.35], [0.39, 2.31, 9.48], [5.12, 10.25, 0.56], [2.72, 6.28, 3.73], [4.2, 6.46, 8.62], [9.26, 3.44, 4.81], [3.04, 9.27, 4.43], [7.34, 2.63, 0.22], [2.61, 4.28, 1.73], [10.24, 0.67, 7.61], [9.1, 1.19, 9.87], [4.21, 5.28, 5.8], [0.29, 8.85, 0.73], [2.77, 9.33, 10.19], [5.12, 7.37, 3.21], [6.94, 5.1, 4.94], [4.28, 0.29, 9.02], [6.73, 0.54, 9.56], [4.35, 4.31, 3.77], [3.54, 1.78, 6.43]], "O": [[0.82, 9.79, 3.01], [9.44, 7.65, 2.22], [9.9, 2.87, 1.32], [3.29, 9.8, 6.9], [9.18, 5.67, 3.49], [0.54, 8.86, 8.69], [6.98, 6.16, 9.59], [5.58, 0.7, 6.61], [0.46, 6.08, 2.16], [6.91, 0.9, 2.15], [3.08, 8.59, 1.96], [10.44, 9.39, 6.26], [6.52, 9.26, 2.78], [1.99, 0.64, 9.05], [2.05, 5.21, 7.79], [0.3, 5.19, 6.2], [6.26, 8.6, 9.09], [0.98, 4.14, 3.77], [2.78, 4.38, 10.01], [1.75, 6.87, 9.94], [5.77, 2.77, 5.53], [9.2, 7.43, 10.57], [8.81, 5.02, 0.41], [5.1, 5.19, 1.33], [7.73, 9.52, 0.46], [4.82, 7.57, 0.45], [7.11, 6.76, 1.43], [2.56, 0.96, 2.66], [4.95, 2.66, 1.77], [8.66, 9.3, 8.51], [3.54, 7.66, 6.1]], "Si": [[6.84, 6.69, 5.59], [5.42, 4.27, 5.08], [7.99, 6.38, 0.13], [6.54, 2.41, 1.73], [10.34, 1.73, 0.26], [8.48, 3.61, 1.06], [2.7, 5.78, 9.18], [7.46, 9.65, 9.52], [4.25, 4.08, 2.13], [8.18, 4.47, 3.9], [4.37, 6.53, 6.9], [2.0, 10.6, 3.85], [10.1, 9.65, 7.85], [10.56, 0.32, 5.91], [3.97, 8.95, 0.64], [1.28, 8.45, 10.06], [0.21, 3.92, 5.16], [4.13, 0.4, 7.32], [3.45, 7.87, 3.4], [6.6, 10.15, 1.49], [5.51, 6.71, 1.67], [5.89, 7.04, 8.77], [1.68, 5.23, 2.8]]}}, "density": {"method": "The volume that VASP's r²SCAN+rVV10 gave after the learned potential's quench.", "known_error": "It was 4% from the measured density (root mean square) in 45 oxide glasses and dense films.", "g_per_cm3": 2.31}, "thermal_conductivity": {"method": "Calculated by the harmonic theory of Allen and Feldman, in r²SCAN+rVV10 without spin, by our plane-wave PAW DFT code. That relaxed the cell's atoms again at its volume, to 0.003 eV/Å, and found its force constants by perturbation theory, at 500 eV and Γ. They were interpolated to 4×4×4 wavevectors, with the long-ranged forces of the Born charges. A mode's diffusivity sums its couplings to the others by the heat flux, and we gave that sum's delta function a Gaussian's standard deviation of 2 meV, which is four spacings of the lower half of the modes. The modes have Bose–Einstein statistics, and the structure is frozen at every temperature. Anharmonicity, the long free paths of sound waves, any electrons' heat and a film's interfaces are left out.", "known_error": "It usually reads low, and it failed its check on films. For about 55 bulk oxide glasses at room temperature, it gave a median 0.8 of the measured value, and 0.65 to 1.1 for eight in ten. About a quarter of those were measured as diffusivities, which we multiplied by our own heat capacities. For 19 oxide and nitride films the median was 0.8 too, but that range was 0.5 to 1.6, and it predicted the changes between one laboratory's films no better than assuming none. In–Zn and In–Ga–Zn oxides read 0.45 to 0.75, and no oxide of Hf or Zr could be checked. Other temperatures are nearly unchecked, and the cold values can be much lower still, as Si₃N₄'s was at 100 K.", "at_300_k_w_per_m_k": 0.904, "along_x_y_and_z_at_300_k_w_per_m_k": [0.807, 0.992, 0.914], "by_temperature_w_per_m_k": {"100 K": 0.379, "150 K": 0.568, "200 K": 0.711, "250 K": 0.82, "300 K": 0.904, "400 K": 1.02, "500 K": 1.1, "600 K": 1.15}}, "dielectric_response": {"method": "Perturbation theory in r²SCAN+rVV10 by our DFT code, on a shifted 2×2×2 mesh, with the ions' part from the harmonic modes at Γ. One soft mode can dominate that part in a cell.", "known_error": "These weren't themselves checked against measurements. In 356 oxide cells both constants were a median 2% above those of a method in VASP, whose static constant erred by about 25% against measured oxides. That one was 1.6 to 1.8 times too high for five of nine films with much La or Zr, and only 0.4 to 0.6 of the four highest measured constants, those of Nb₂O₅, SrTa₂O₆, LaLuO₃ and a bismuth borate.", "electronic_dielectric_constant": 2.78, "static_dielectric_constant": 4.83, "mean_born_charges_e": {"B": 2.04, "N": -1.99, "O": -1.75, "Si": 3.19}}, "notes_on_the_results": {"caution": ["In this cell, as last relaxed in r²SCAN+rVV10 by our DFT code, boron has only two neighbours within 2 Å at 1 of 17 sites. The learned potential's fast quench often leaves such atoms, which a real glass needn't have. In r²SCAN+rVV10, cells with them typically have a harmonic mode at 1,800 to 2,100 cm⁻¹, which cells without them lack."]}, "run_times": ["r²SCAN+rVV10 relaxation, perturbation theory with a field and Allen–Feldman sums in our DFT code (98 atoms): 307 s on 16 vCPUs (AMD EPYC)."]}